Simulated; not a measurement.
{"formula": "Ta3I7", "space_group": "Cmce", "property": "refractive index and optical absorption", "method": {"name": "r²SCAN+rVV10 by independent particles, moved to HSE06's gap, without excitons, local fields, phonons or spin–orbit coupling", "program": "dft", "known_error": "In our tests on 54 crystals with direct gaps over 1.2 eV, it missed the refractive index measured below the gap by 3% on average, while Abbe numbers were about a quarter too high, and absorption near the edge was often only half the measured."}, "notes": ["Local fields would lower the index and the absorption most for light polarised perpendicular to its layers. In our tests on four layered semiconductors, that index less the one within the layers was 0.2 to 0.6 too high, so a large birefringence may be half the real one, and a small one many times too small or of the wrong sign. If p, d or f levels of I form a band edge, spin–orbit coupling mixes them, which can brighten a weak or forbidden transition, though not one that parity forbids.", "The onsets share the error of HSE06's gap. We have no test on such crystals, and in our tests on other compounds of early transition metals HSE06 was usually wider than the measured gap, mostly an edge of absorption, by 0.4 to 1.0 eV."], "caution": "The crystal's structure or ground state is in some doubt; see the notes after the results.", "structure": {"cell": {"a": 15.112, "b": 14.583, "c": 12.603}, "sites": [["Ta", "8f", 0, 0.1051, 0.0727], ["Ta", "16g", 0.1026, 0.0542, 0.8949], ["I", "8d", 0.2577, 0, 0], ["I", "8e", 0.25, 0.3588, 0.25], ["I", "8f", 0, 0.135, 0.734], ["I", "16g", 0.1229, 0.0967, 0.24], ["I", "16g", 0.1234, 0.2291, 0.9859]], "relaxed_in": "r²SCAN+rVV10", "starting_structure": "a measured one from the Crystallography Open Database"}, "values": {"refractive_index_at_long_wavelengths": 2.84, "electronic_permittivity": 8.05, "refractive_index_at_589_nm": 2.06, "refractive_index_at_589_nm_by_polarisation": {"along a": 1.11, "along b": 3.08, "along c": 1.99}, "birefringence_at_long_wavelengths": 0.13, "birefringence_at_589_nm": 1.965, "abbe_number": null, "onset_of_direct_absorption_at_1_per_μm_eV": 1.33, "onset_above_band_gap_eV": 0.07, "onset_of_direct_absorption_at_10_per_μm_eV": 1.43, "direct_absorption_at_589_nm_per_μm": 18, "efficiency_of_an_ideal_solar_cell_0.5_μm_thick_by_direct_absorption_percent": 24.5}, "ground_state": {"method": "r²SCAN+rVV10", "program": "dft", "energy_above_hull_meV_per_atom": 0, "magnetic_order": "none"}, "notes_on_the_results": {"notes": ["Every transition is moved up by 0.34 eV, which makes the least direct gap 1.30 eV, as in HSE06. The band gap in HSE06 is 1.26 eV, and without phonons nothing is absorbed between the two.", "The transition across r²SCAN+rVV10's least direct gap, at Γ, is forbidden or nearly so: its Kane energy 2|p|²/m is under 0.01 eV. The first transition at that point whose mean Kane energy is 1 eV or more lies 0.62 eV higher.", "The polarisations' onsets lie close together: their spread, from where one reaches 1 per μm to where all do, is 0.03 eV.", "Up to 8 eV, the mean ε₂, smoothed by 0.1 eV, has 6 peaks, of which the lowest in energy and the most prominent are 2.3 at 1.4 eV, 7.1 at 2.0 eV, 6.5 at 2.6 eV and 8.1 at 4.6 eV.", "Light of 589 nm lies above the direct gap, so the index there is the real part of a complex one, which we haven't tested and which can change fast with the wavelength. The mean index doesn't rise from 656 nm to 486, where it is 4.08 and 3.36, so it has no Abbe number.", "The mean indices, the absorption, its onsets and the efficiency are from n and k averaged over the three principal polarisations, whose permittivities are the eigenvalues of the complex tensor. The electronic permittivity is the mean of those eigenvalues in the static limit, and so needn't be the mean index squared. At 589 nm the three polarisations have indices of 1.11, 1.99 and 3.08, and coefficients 4πk/λ of 38, 9.5 and 5.5 per μm. Where the polarisations differ much, a real film or powder can be far from their mean, depending on its grains' size and orientation. Strong transitions at lower photon energies push at least one polarisation's ε₁ near or below zero there. Local fields and those transitions' lifetimes would move and weaken that resonance, so the values at this wavelength are only rough.", "Sunlight (AM1.5G) offers 37.2 mA/cm² above the band gap of 1.26 eV, of which a film 500 nm thick on a mirror, with no reflection at its front, absorbs 27.9. With only the radiative loss of a perfect absorber with that gap, a film's efficiency would be 24.5%.", "The remaining notes are on the crystal's structure and ground state.", "At its size, the gap in r²SCAN+rVV10 is typically 20 to 40% too narrow, by our tests, and can be under half the real one."]}, "run_times": {"this_property": ["HSE06 single point with band energies (40 atoms, 4 k-points, bands at 6 k-points): 1.7 min on 32 vCPUs (Intel Xeon).", "HSE06 single point (40 atoms, 4 k-points): 73 s on 32 vCPUs (Intel Xeon).", "r²SCAN+rVV10 single point with independent-particle optics (40 atoms, 32 k-points, 611 bands, k·p interpolation between the k-points): 6.1 min on 16 vCPUs (Intel Xeon).", "r²SCAN+rVV10 single point with independent-particle optics (40 atoms, 32 k-points, 1 k-point for the optics, 126 empty bands): 3.4 min on 16 vCPUs (Intel Xeon).", "Together these used 4.1 vCPU-hours."]}}